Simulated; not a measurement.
{"formula": "TlCl", "space_group": "Pm-3m", "property": "the optical frequencies, with the atoms that move in each", "method": {"name": "lattice dynamics at Γ, starting from the crystal as relaxed in r²SCAN+rVV10", "program": "our DFT code", "run_in": "r²SCAN+rVV10", "as_run": ["Our DFT code calculated the vibrations at Γ from displacements in r²SCAN+rVV10, for the relaxed crystal."], "in_general": "The harmonic frequencies at the zone centre of the primitive cell are calculated in the ground state's own method and magnetic order, for a metal or an insulator. They leave out the longitudinal shift, anharmonicity and the rest of the zone, so they can't show that a crystal is stable. Against 15 or more crystals' measurements, r²SCAN's and HSE06's highest frequency was typically 2 or 3% off, more if soft. Our DFT code gives the force constants, or VASP the forces on displaced atoms, from which our own scripts take them. The scripts impose the crystal's symmetry and the acoustic sum rule, and find the modes."}, "notes": ["Our DFT code calculated the vibrations at Γ from displacements in r²SCAN+rVV10, for the relaxed crystal."], "values": {"lowest_optical_vibration_at_Γ_in_cm⁻¹": 61, "highest_vibration_at_Γ_without_the_longitudinal_shift_in_cm⁻¹": 61}, "structure": {"cell": {"a": 3.794}, "sites": [["Tl", "1a", 0, 0, 0], ["Cl", "1b", 0.5, 0.5, 0.5]], "relaxed_in": "r²SCAN+rVV10", "starting_structure": "a measured one from the Crystallography Open Database"}, "notes_on_the_results": {"notes": ["Optical vibrations at Γ in cm⁻¹: 61 (×3). Its kinetic energy is 85% Cl and 15% Tl. In a polar crystal these are the transverse frequencies.", "Each element's frequency in cm⁻¹, if one of its atoms moved in every primitive cell, all in step, with the other atoms held, as a root mean square over sites and directions: Tl 24 and Cl 56. That leaves out the forces between an atom and its own copies, the nearest 3.8 Å away, so an atom that moved alone could be far faster. The root mean square of all the frequencies at Γ, with the three acoustic ones as zero, is 43 cm⁻¹."]}, "run_times": {"this_calculation": ["Our DFT code, r²SCAN+rVV10 finite-difference Γ-point phonons with their ground state (2 atoms, 256 k-points): 8 s on 4 vCPUs (AMD EPYC)."]}}